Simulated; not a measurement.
{"formula": "HfO2", "space_group": "Pbca", "property": "quasiparticle band gap", "method": {"name": "G₀W₀ from r²SCAN, without phonons or spin–orbit coupling, but for the values that name the coupling", "program": "dft", "known_error": "In our tests on 47 oxides of early transition metals, G₀W₀ from r²SCAN was nearly always too wide: by 0.3 eV on average against ten band gaps, and by 1.2 against 37 edges of absorption. With Ti, V or Cr that is probably partly because our basis is incomplete."}, "notes": ["For the gap with spin–orbit coupling, each band edge is moved as the coupling moves it in r²SCAN.", "Excitons absorb light below this gap: by some tens of meV in a covalent semiconductor, by up to several tenths of an eV in an oxide, and by 1 to 4 eV where molecular ions or separate groups, such as NO₂⁻ or VO₄³⁻, hold them.", "The DFT code gives the quasiparticle levels, and our own scripts extrapolate them in plane waves and k-points and interpolate them onto a denser mesh of k-points.", "Coordinates of k are in the reciprocal axes of the conventional cell.", "The remaining notes are on the crystal's structure and ground state.", "A crystal with this formula and space group has been made, but this one began from another, predicted structure, and needn't have the same arrangement of atoms."], "caution": "Some of these results are doubtful; see the notes after them.", "values": {"band_gap_eV": 6.15, "gap_type": "direct, or nearly so", "valence_top_at": "Γ", "conduction_bottom_at": "Γ", "least_direct_gap_eV": 6.15, "numerical_error_eV": 0.09, "quasiparticle_weight_at_valence_top": 0.78, "quasiparticle_weight_at_conduction_bottom": 0.83, "gap_between_the_same_states_in_r²SCAN_eV": 4.56, "gap_between_the_same_states_with_bare_exchange_eV": 14.7, "band_gap_with_spin_orbit_eV": 6.14, "least_direct_gap_with_spin_orbit_eV": 6.14}, "measured": ["Measured on HfO2 (phase not stated): band gap 5.78 eV.", "Measured on HfO2 (phase not stated): band gap 5.5 eV (bulk).", "Measured on HfO2 (phase not stated): band gap 5.5 eV (approximate).", "Measured on HfO2 (monoclinic, P21/c): smallest direct gap 5.61 eV (powder, 300 K, diffuse reflectance).", "Measured on HfO2 (phase not stated): smallest direct gap 5.9 eV."], "structure": {"cell": {"a": 5.162, "b": 5.293, "c": 10.143}, "sites": [["Hf", "8c", 0.041, 0.1575, 0.138], ["O", "8c", 0.1716, 0.6642, 0.5329], ["O", "8c", 0.2471, 0.5878, 0.7761]], "relaxed_in": "r²SCAN", "starting_structure": "a calculated one from the Materials Project"}, "ground_state": {"method": "r²SCAN", "program": "dft", "energy_above_hull_meV_per_atom": 10, "band_gap_eV": 4.56, "band_gap_with_spin_orbit_eV": 4.55, "magnetic_order": "none"}, "notes_on_the_results": {"notes": ["Other k-points, in another valley or along a flat band, lie so near an edge in energy that whether the gap is direct is too close to tell. Taken at face value, the valence band is 0.03 eV lower at the zone-boundary point k = (0, 0, 0.5) than at Γ.", "On 18 k-points, with the screening and the empty bands cut off at 100 eV, G₀W₀'s gap is an unconverged 5.75 eV. Extrapolating the mesh, from 8 and 18 points, changes that by 0.00 eV. Extrapolating the basis, by runs with harder PAW files and cutoffs of up to 260 eV on a coarser mesh, and by a remainder that is fitted to higher cutoffs in small cells, changes it by +0.40 eV. The numerical error is about ±0.09 eV, mostly from the basis.", "Spin–orbit coupling changes r²SCAN's gap by under 0.02 eV.", "The remaining notes are on the crystal's structure and ground state.", "The crystal lies 10 meV per atom above another structure of this formula, a measured one (COD 1528988) in space group P2_1/c."]}, "run_times": {"this_property": ["G₀W₀@r²SCAN quasiparticle energies with their ground state, 3 runs (24 atoms): from 34 s (4 k-points, 781 bands, 100 eV screening cutoff) to 61 s (4 k-points, 829 bands, 105 eV screening cutoff) on 4 vCPUs (AMD EPYC), summing to 2.4 min.", "G₀W₀@r²SCAN quasiparticle energies with their ground state, 2 runs (24 atoms): 37 s (4 k-points, 1,486 bands, 165 eV screening cutoff) and 48 s (18 k-points, 781 bands, 100 eV screening cutoff) on 16 vCPUs (AMD EPYC).", "G₀W₀@r²SCAN quasiparticle energies with their ground state (24 atoms, 4 k-points, 2,790 bands, 260 eV screening cutoff): 1.7 min on 60 vCPUs (Intel Xeon).", "r²SCAN single point with band energies (24 atoms, 36 k-points, bands at 8 k-points): 17 s on 4 vCPUs (AMD EPYC).", "r²SCAN+SOC single point with band energies (24 atoms, 36 k-points, with a search for the band edges over many further k-points): 24 s on 16 vCPUs (AMD EPYC).", "Together these used 2.4 vCPU-hours."]}}